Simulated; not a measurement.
{"formula": "Zr4Fe2Al5", "space_group": "P2/m", "property": "electric field gradients and quadrupole couplings", "method": {"name": "r²SCAN", "program": "dft", "known_error": "In our tests on 74 crystals, none a known magnet or with a U, 83 quadrupole couplings lay typically 10% from the measured ones, but small ones can be far off, and in four salts with nearly degenerate d orbitals Fe's Mössbauer splittings were mostly 1.6 to 3 times too large."}, "notes": ["The gradients are for atoms at rest. Vzz is the tensor's principal value of largest size. A coupling is the size of eQVzz/h, for the isotope's tabulated quadrupole moment Q (Stone, IAEA, INDC(NDS)-0833, 2021). A site's number counts its element's sites in the structure's order.", "The gradients are those of the magnetic state, whose order, uneven filling of the orbitals or slight distortion can give a site a gradient or an asymmetry that the structure's symmetry forbids. Where it makes a site's atoms differ, the largest is given. An NQR line leaves out the hyperfine field of that order, which would split it.", "The remaining notes are on the crystal's structure and ground state.", "r²SCAN puts the magnetic metals Cr, Fe and Co too low in energy beside many of their compounds, so one that has been made can seem unstable, most of all where that element is among its competing phases.", "r²SCAN can give a metal moments that are too large, or that the real one lacks, and can choose the wrong order."], "caution": "Some of these results are doubtful; see the notes after them.", "structure": {"cell": {"a": 7.028, "b": 3.25, "c": 8.761, "beta": 94.94}, "sites": [["Zr", "2m", 0.258, 0, 0.557], ["Zr", "2m", 0.3291, 0, 0.1364], ["Fe", "2n", 0.4339, 0.5, 0.3731], ["Al", "1b", 0, 0.5, 0], ["Al", "2n", 0.0525, 0.5, 0.3103], ["Al", "2n", 0.322, 0.5, 0.8467]], "relaxed_in": "r²SCAN", "starting_structure": "a calculated one from the Open Quantum Materials Database"}, "values": {"sites": {"Zr1": {"Vzz_1e21_V_per_m2": 5.29, "asymmetry": 0.45, "isotope": "91Zr", "quadrupole_coupling_size_MHz": 22.5, "highest_NQR_line_MHz": 6.51}, "Zr2": {"Vzz_1e21_V_per_m2": -4.2, "asymmetry": 0.34, "isotope": "91Zr", "quadrupole_coupling_size_MHz": 17.9, "highest_NQR_line_MHz": 5.24}, "Fe": {"Vzz_1e21_V_per_m2": 5.2, "asymmetry": 0.36}, "Al1": {"Vzz_1e21_V_per_m2": -3.21, "asymmetry": 0.3, "Vzz_axis": "at 55° to its shortest bond (to Al)", "isotope": "27Al", "quadrupole_coupling_size_MHz": 11.4, "highest_NQR_line_MHz": 3.36}, "Al2": {"Vzz_1e21_V_per_m2": -2.12, "asymmetry": 0.44, "Vzz_axis": "at 19° to its shortest bond (to Fe)", "isotope": "27Al", "quadrupole_coupling_size_MHz": 7.52, "highest_NQR_line_MHz": 2.18}, "Al3": {"Vzz_1e21_V_per_m2": -1.97, "asymmetry": 0.55, "Vzz_axis": "at 15° to its shortest bond (to Fe)", "isotope": "27Al", "quadrupole_coupling_size_MHz": 6.98, "highest_NQR_line_MHz": 1.99}}}, "ground_state": {"method": "r²SCAN", "program": "dft", "energy_above_hull_meV_per_atom": 168, "magnetic_order": "ferromagnetic"}, "notes_on_the_results": {"notes": ["By Löwdin's projections, Al1's p orbital along the axis of Vzz holds 0.90 electrons, and the two across it 0.70 each on average; Al2's p orbital along the axis of Vzz holds 0.89 electrons, and the two across it 0.74 each on average; Al3's p orbital along the axis of Vzz holds 0.88 electrons, and the two across it 0.75 each on average. These counts move charge from anions to cations, so they compare only between sites with like neighbours, and to about 0.03 electron. In our tests such counts followed large changes of a gradient, but not always those of about 10%.", "At Zr1, Zr2 and Fe, a coarser mesh of k-points may change the gradient by up to a quarter, or by 0.04 × 10²¹ V/m² where it is small."]}, "run_times": {"this_property": ["r²SCAN single point with electric field gradients, 2 runs (11 atoms, spin-polarised): 32 s (448 k-points) and 52 s (900 k-points) on 16 vCPUs (Intel Xeon).", "r²SCAN single point (11 atoms, 448 k-points, spin-polarised): 18 s on 16 vCPUs (AMD EPYC).", "Together these used 27 vCPU-minutes."]}}